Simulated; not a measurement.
{"material": "amorphous Sb₈Ge₅S₅₀Te₃₇", "nominal_atomic_percent": {"Ge": 5.0, "S": 50.0, "Sb": 8.0, "Te": 37.0}, "how_its_cells_were_made": "A learned potential (a NEP) cooled 6 melts of about 100 atoms (starting temperature 1200 K) at 0.7 K/ps, under 0.3 GPa, and another, PET-MAD, annealed them. VASP, in r²SCAN+rVV10 without spin, then relaxed each glass's atoms and volume at 0 K. The melts were cooled under a load, which was chosen to bring six trial glasses near their measured densities. So fast a quench leaves more disorder than a real glass has, and the composition may really crystallise or unmix.", "cell": "Number 4 of 6. One cell's values scatter about the glass's.", "atoms_in_the_cell": {"Ge": 5, "S": 50, "Sb": 8, "Te": 37}, "structure": {"method": "A learned potential's quench, last relaxed in r²SCAN+rVV10 by our DFT code.", "cubic_cell_side_angstrom": 14.368, "positions_angstrom": {"Ge": [[7.13, 8.24, 12.66], [9.4, 12.42, 12.26], [12.27, 7.22, 9.83], [11.89, 10.11, 10.68], [13.81, 4.32, 10.24]], "S": [[12.88, 11.97, 11.01], [5.44, 8.1, 14.01], [1.89, 2.52, 14.08], [2.95, 0.15, 10.46], [12.12, 9.57, 1.72], [12.25, 8.21, 11.84], [12.84, 4.79, 12.19], [9.7, 10.67, 10.78], [8.99, 11.49, 3.48], [6.22, 1.7, 5.9], [12.4, 13.84, 7.9], [8.5, 6.56, 5.89], [1.82, 11.87, 12.6], [1.34, 5.39, 4.17], [0.22, 10.69, 4.09], [12.09, 9.13, 8.65], [2.2, 1.89, 4.64], [2.71, 8.66, 2.0], [8.09, 6.21, 12.35], [5.89, 2.27, 9.99], [10.29, 12.02, 14.33], [13.22, 3.13, 5.44], [5.32, 5.77, 11.06], [12.19, 12.7, 14.17], [12.26, 6.57, 6.17], [10.3, 14.31, 11.58], [4.83, 7.08, 7.7], [10.61, 5.85, 9.24], [4.17, 11.38, 9.1], [8.6, 3.49, 7.86], [14.19, 6.3, 9.26], [9.09, 9.49, 3.48], [2.07, 4.27, 0.71], [9.8, 3.77, 13.99], [13.53, 7.81, 5.23], [8.86, 9.2, 13.71], [12.57, 2.94, 9.07], [1.44, 3.53, 10.81], [5.71, 7.56, 3.52], [2.85, 8.59, 10.78], [13.72, 0.42, 2.61], [14.28, 0.31, 10.86], [1.33, 9.75, 7.4], [5.56, 3.86, 2.93], [1.41, 13.59, 7.17], [12.97, 1.86, 13.94], [1.7, 4.31, 7.36], [8.36, 6.59, 1.68], [6.59, 9.08, 10.66], [7.24, 12.25, 12.54]], "Sb": [[9.78, 6.88, 14.05], [14.2, 1.04, 8.54], [0.98, 12.52, 10.32], [4.55, 10.31, 11.31], [3.08, 4.1, 5.32], [11.33, 2.79, 12.3], [7.15, 8.78, 1.78], [0.16, 3.4, 3.28]], "Te": [[5.32, 14.08, 3.17], [1.59, 13.72, 14.12], [3.58, 6.55, 9.5], [13.56, 10.14, 6.18], [10.41, 6.42, 4.51], [2.77, 12.44, 2.48], [8.73, 7.32, 9.52], [13.61, 10.57, 0.13], [6.5, 13.15, 0.61], [3.99, 1.12, 14.22], [8.1, 1.25, 11.1], [0.8, 7.77, 0.74], [4.91, 13.71, 9.37], [5.92, 3.5, 0.52], [4.03, 11.44, 4.92], [8.79, 1.19, 8.38], [12.19, 11.25, 3.56], [11.84, 0.66, 1.32], [2.14, 6.15, 13.39], [12.86, 13.87, 5.49], [10.89, 3.15, 5.08], [2.7, 9.1, 5.56], [3.92, 10.44, 0.9], [3.3, 0.43, 6.56], [7.83, 1.25, 0.33], [10.53, 3.47, 2.08], [9.01, 8.83, 7.08], [2.63, 2.59, 8.85], [7.49, 1.51, 3.71], [6.37, 3.87, 6.79], [6.53, 9.84, 5.94], [7.91, 12.23, 5.75], [9.31, 11.7, 8.19], [10.27, 0.23, 4.69], [4.84, 3.47, 11.73], [12.67, 5.25, 1.98], [4.47, 5.95, 2.27]]}}, "density": {"method": "The volume that VASP's r²SCAN+rVV10 gave after the learned potential's quench.", "known_error": "It was about 4% under the measured density in 32 chalcogenide glasses and films.", "g_per_cm3": 4.29}, "thermal_conductivity": {"method": "Calculated by the harmonic theory of Allen and Feldman, in r²SCAN+rVV10 without spin, by our plane-wave PAW DFT code. That relaxed the cell's atoms again at its volume, to 0.003 eV/Å, and found its force constants by perturbation theory, at 300 eV and Γ. They were interpolated to 4×4×4 wavevectors. The long-ranged forces of the Born charges are left out in this cell, where the filled and empty levels at that k-point, which may be a defect's, lie within 0.5 eV, and the levels there are smeared by 0.05 eV. A mode's diffusivity sums its couplings to the others by the heat flux, and we gave that sum's delta function a Gaussian's standard deviation of 0.4 meV, which is four spacings of the lower half of the modes. The modes have Bose–Einstein statistics, and the structure is frozen at every temperature. Anharmonicity, the long free paths of sound waves, any electrons' heat and a film's interfaces are left out.", "known_error": "It usually reads low, and it failed its check on changes. For about 35 chalcogenide glasses and films at room temperature, it gave a median of about 0.75 of the measured value, and 0.6 to 1.15 for eight in ten. Most bulk selenides read about 0.7, as did Ge₂Sb₂Te₅, the best-measured film, while one laboratory's films and two Te-rich glasses mostly read high. It followed the changes among bulk Ge–Ga–Se glasses, but among like tellurides it did worse than assuming none. Other temperatures are unchecked, and many such glasses soften or crystallise below 600 K.", "at_300_k_w_per_m_k": 0.161, "along_x_y_and_z_at_300_k_w_per_m_k": [0.153, 0.172, 0.157], "by_temperature_w_per_m_k": {"100 K": 0.145, "150 K": 0.154, "200 K": 0.158, "250 K": 0.159, "300 K": 0.161, "400 K": 0.162, "500 K": 0.162, "600 K": 0.162}}, "run_times": ["r²SCAN+rVV10 relaxation, perturbation theory and Allen–Feldman sums in our DFT code (100 atoms): 787 s on 16 vCPUs (AMD EPYC)."]}